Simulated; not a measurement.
{"series": "Guests making the same hops into vacancies of amorphous Ti₃₅Al₁₅N₅₀, in which only the guest changes", "guest": "La", "host": "amorphous Ti₃₅Al₁₅N₅₀", "what": "One La atom on a site of Ti, hopping into a vacancy of that site's element beside it. A real glass needn't diffuse by vacancies, which can close up, above all when it's warm.", "method": "Plane-wave PAW DFT in our DFT code, in neutral cells at the host's own lattice, with a Gaussian smearing of 0.1 eV and no vibrational terms. r²SCAN relaxed the atoms to about 0.025 eV/Å, and ran climbing-image elastic bands to 0.06, at the one k-point (¼, ¼, ¼) and without the program's default test that a top has only one unstable direction. Its energies are single points with a search for lower electronic states, on a shifted 2×2×2 mesh, with a smooth cutoff centred on 510 eV, and are extrapolated to no smearing. PBEsol and RPBE have the same structures, scaled to the host's volume in that functional, with no relaxation or search of their own, so a very low barrier can come out negative. They start from r²SCAN's state, or for a foreign guest from V to Ni afresh, with a moment on it.", "search": "The learned potential PET-MAD-S 1.6 tried 24 random vacancies, each with up to three of its nearest like atoms. 23 stayed open at both ends of a hop with a barrier, and each took its easiest such hop. r²SCAN ran 12 of them for the host's own atom, and these are among those that it confirmed. So they aren't a fair sample of all its sites, and probably favour that atom over a guest. A guest starts from that atom's band. The potential also relaxed three bowed paths for it, and r²SCAN ran the lowest that went another way, if that was about as low. Other neighbours' hops, and the vacancy's way back round the guest, weren't tried.", "definitions": "The substitution energy is that of exchanging a host atom for the guest, with both elements as reservoirs. It and the binding count from any lower state to which the host relaxed once its atom was put back (host_settled_by_eV). A vacancy's formation energy is against its own element too. The binding is positive where the guest makes the vacancy cheaper to form. The barrier is the path's top over its start. The activation over the host's own atom is the guest's barrier, less that atom's on the same hop and less the binding. An element's reference is its crystal, relaxed in each functional: double hexagonal close-packed La; hexagonal close-packed Ti. A rate is (kT/h) exp(−barrier/kT), with that prefactor assumed, for a guest that is already at the start. It ignores the hop back, and so is no rate of diffusion. Neighbours lie within 0.45 Å of the sum of the two covalent radii. Charges and volumes are Bader's, and are null where the program warned of unstable basins at or beside the guest, and for Be, whose charges proved erratic. Moments are Hirshfeld's, and in a host that is otherwise no magnet a small one on the cell alone may be an artefact. atoms_near lists those within 3.6 Å of the guest, by their x, y and z from it in Å. band is at the one k-point, and gives each image's distance of the guest from its start in Å, and its energy in eV. Of the other bands, an unfinished one was usually stopped as too high, so its top is no saddle, and one to no well ends under 0.05 eV below its top. band's_warnings are the program's own codes. estimated_change_at_a_relaxed_volume_eV comes from the pressures and the bulk modulus, and isn't included in any value.", "lab_check": "This sort of host hasn't been checked. In metallic glasses, changes between guests in the main method's mean activation over the host's own atom missed those in measured activation energies of diffusion by 105% of their size.", "known_errors": "Sites differ, and one guest's barriers in one host scatter by a median 60% of their mean. A missed path leaves a barrier too high. Twice as many bowed paths from another seed moved 48 barriers by a mean of 0.000 eV (0.0% of their mean size). Going from the one k-point to the mesh moved 1309 barriers of voids and vacancies by a mean of 0.05 eV (5% of their mean size), and a 3×3×3 mesh then moved 16 voids' barriers by a mean of 0.02 eV (1% of their mean size). VASP's r²SCAN, on the same structures, differed from 23 barriers by a mean of 0.005 eV (0.5% of their mean size). The test of a top's order left 13 voids' barriers unchanged, 12 of them in metallic glasses. Three more, in trial cells of nitrides, gave no comparison, as the repeat found a lower start. No larger cell was tried.", "the_host": {"cells": "3 periodic cells with no surface, chosen from four or five for a low energy and no strong Bragg peak, though so small a cell can be partly ordered or demixed. Learned potentials quenched them from the melt (NEP89, under 1 GPa, at about 400 K/ps; PET-MAD-S 1.6 at about 200 K/ps), with springs to keep hot anions from pairing. The learned PET-MAD-S 1.6 annealed each briefly and kept whichever of 430 or more local disturbances, swaps of unlike atoms among them, lowered it, and r²SCAN relaxed it to about zero stress. Such a glass can still settle further, and a deposited film can be more porous, less pure or crystalline.", "atoms_in_a_cell": {"Al": 18, "N": 60, "Ti": 42}, "in_r²SCAN_without_spin": {"density_g_cm3": 4.16, "one_cell's_rough_bulk_modulus_GPa": 170, "states_at_the_Fermi_level_per_eV_and_atom": 0.29, "mean_Bader_charges_e": {"Al": 2.34, "N": -1.94, "Ti": 1.77}}}, "over_the_hops": {"on_Ti_sites": {"substitution_energy_eV": {"count": 4, "mean": {"r²SCAN": 1.3, "PBEsol": 1.26, "RPBE": 1.11}, "r²SCAN's_range": [0.52, 1.87], "r²SCAN's_standard_error": 0.33, "methods'_agreement_beyond_0.05_eV": {"on_each_member's_sign": {"agree": 4, "disagree": 0}, "on_each_pair's_order": {"agree": 6, "disagree": 0}}}, "binding_to_the_vacancy_eV": {"count": 1, "mean": {"r²SCAN": 1.96, "PBEsol": 1.93, "RPBE": 1.71}, "methods'_agreement_beyond_0.05_eV": {"on_each_member's_sign": {"agree": 1, "disagree": 0}}}, "barrier_eV": {"count": 1, "mean": {"r²SCAN": 0.41, "PBEsol": 0.18, "RPBE": 0.43}, "methods'_agreement_beyond_0.05_eV": {"on_each_member's_sign": {"agree": 1, "disagree": 0}}}, "activation_over_the_host's_own_atom_eV": null}}, "hops": [{"hop": 1, "cell": 1, "between_sites_of": "Ti", "no_barrier": "From both sites the guest relaxed to within 1 Å of one place, so it makes no hop between them.", "no_binding": "The guest's places with and without the vacancy are 1.4 Å apart, so the difference between two sites might count as binding.", "doubts": ["At the start, the guest lies over 1 Å from its place in the hop of the host's own atom."], "substitution_energy_eV": {"r²SCAN": 1.02, "PBEsol": 0.92, "RPBE": 0.9}, "barrier_of_the_host's_own_atom_eV": {"r²SCAN": 0.31, "PBEsol": 0.4, "RPBE": 0.37}, "vacancy's_formation_energy_with_no_guest_eV": {"r²SCAN": 3.22, "RPBE": 2.9}, "in_r²SCAN": {"with_no_vacancy": {"distance_from_the_site_Å": 0.6, "neighbours": {"Al": {"count": 1, "shortest_Å": 2.95, "mean_Å": 2.95}, "N": {"count": 6, "shortest_Å": 2.28, "mean_Å": 2.58}, "Ti": {"count": 11, "shortest_Å": 3.06, "mean_Å": 3.38}}, "charge_e": 1.51, "volume_Å³": 19.7, "moment_μB": 0.0}, "at_the_start": {"neighbours": {"Al": {"count": 3, "shortest_Å": 3.15, "mean_Å": 3.25}, "N": {"count": 6, "shortest_Å": 2.3, "mean_Å": 2.62}, "Ti": {"count": 9, "shortest_Å": 3.2, "mean_Å": 3.59}}, "charge_e": 1.85, "volume_Å³": 19.6, "moment_μB": 0.1, "cell's_moment_μB": 1.1, "atoms_near": "N 0.87 1.19 1.77; N -2.40 0.03 -0.10; N -0.10 -2.27 -0.92; N -0.42 2.01 -1.75; N 0.21 -1.74 2.20; N 1.41 -0.07 -2.71; Al -1.69 0.69 -2.56; Al 0.40 -1.63 -2.69; Ti 1.68 1.85 -1.99; N 2.96 -0.86 1.00; Ti 0.35 -0.04 3.30; Ti -0.46 -3.17 0.93; Al -1.88 -2.33 -1.67; Ti 2.74 0.92 1.94; Ti -0.36 2.54 2.40"}}}, {"hop": 2, "cell": 1, "between_sites_of": "Ti", "no_binding": "Beside the vacancy the guest led to an arrangement that is lower for the host's own atom too, and that gain would count as binding.", "doubts": ["Some of these results are doubtful; see the notes after them."], "barrier_eV": {"r²SCAN": 0.41, "PBEsol": 0.18, "RPBE": 0.43}, "end_over_start_eV": {"r²SCAN": 0.07, "PBEsol": -0.08, "RPBE": 0.03}, "substitution_energy_eV": {"r²SCAN": 0.52, "PBEsol": 0.64, "RPBE": 0.56}, "barrier_of_the_host's_own_atom_eV": {"r²SCAN": 0.92, "PBEsol": 0.98, "RPBE": 0.81}, "log10_of_the_hop's_rate_per_s": {"100 °C": {"r²SCAN": 7.4, "PBEsol": 10.4, "RPBE": 7.1, "spread": 3.3}, "400 °C": {"r²SCAN": 10.1, "PBEsol": 11.8, "RPBE": 9.9, "spread": 1.9}}, "in_r²SCAN": {"with_no_vacancy": {"distance_from_the_site_Å": 0.2, "neighbours": {"Al": {"count": 3, "shortest_Å": 2.87, "mean_Å": 3.21}, "N": {"count": 4, "shortest_Å": 2.43, "mean_Å": 2.46}, "Ti": {"count": 11, "shortest_Å": 3.16, "mean_Å": 3.62}}, "charge_e": 1.65, "volume_Å³": 20.2, "moment_μB": 0.0, "cell's_moment_μB": 0.6}, "at_the_start": {"neighbours": {"Al": {"count": 4, "shortest_Å": 2.93, "mean_Å": 3.3}, "N": {"count": 4, "shortest_Å": 2.28, "mean_Å": 2.5}, "Ti": {"count": 9, "shortest_Å": 3.14, "mean_Å": 3.59}}, "charge_e": 1.67, "volume_Å³": 20.8, "moment_μB": 0.0}, "at_the_top": {"neighbours": {"Al": {"count": 3, "shortest_Å": 2.83, "mean_Å": 3.03}, "N": {"count": 6, "shortest_Å": 2.34, "mean_Å": 2.67}, "Ti": {"count": 7, "shortest_Å": 3.1, "mean_Å": 3.47}}, "charge_e": 1.71, "volume_Å³": 19.7, "moment_μB": 0.0, "atoms_near": "N -1.28 0.98 -1.69; N 0.48 0.09 2.40; N 1.51 -2.06 0.54; N 1.48 1.82 -1.51; N -1.96 1.55 1.29; Al 2.14 -0.76 1.69; N 0.46 -1.65 -2.50; Ti -1.60 2.60 -0.53; Al 2.14 2.24 0.32; Ti 0.44 -2.97 -0.86; Al -2.11 -2.32 0.23; Ti -1.49 -1.00 -2.66; N 3.17 0.66 0.89; Ti -0.07 2.04 -2.72; N 0.98 2.86 1.65; Ti -1.57 0.64 3.06"}, "moving_most_across_the_top": "Ti, 3.5 Å from the guest", "at_the_end": {"neighbours": {"Al": {"count": 5, "shortest_Å": 2.95, "mean_Å": 3.19}, "N": {"count": 7, "shortest_Å": 2.23, "mean_Å": 2.64}, "Ti": {"count": 6, "shortest_Å": 3.14, "mean_Å": 3.46}}, "charge_e": 1.79, "volume_Å³": 18.8, "moment_μB": 0.0, "cell's_moment_μB": 0.5}, "jump_Å": 3.08, "neighbours_left_behind": 10, "other_atoms_that_moved_over_1_Å": ["Ti 1.4", "N 1.1"], "band": [[0.0, 0.0], [0.2, 0.13], [0.5, 0.28], [0.8, 0.41], [1.0, 0.31], [1.3, 0.25], [1.7, 0.26], [2.3, 0.3], [2.8, 0.18], [3.1, 0.02]], "moved_with_spin": false, "rise_in_the_cell's_pressure_from_start_to_top_GPa": -0.27, "estimated_change_at_a_relaxed_volume_eV": {"barrier": 0.02}}, "notes_on_the_results": {"doubts": ["At the start, a host atom lies over 1 Å from its place in the hop of the host's own atom."]}}, {"hop": 3, "cell": 2, "between_sites_of": "Ti", "no_barrier": "From both sites the guest relaxed to within 1 Å of one place, so it makes no hop between them.", "no_binding": "The guest's places with and without the vacancy are 2.7 Å apart, so the difference between two sites would count as binding.", "doubts": ["At the start, the guest lies over 1 Å from its place in the hop of the host's own atom."], "substitution_energy_eV": {"r²SCAN": 1.87, "PBEsol": 1.87, "RPBE": 1.55}, "barrier_of_the_host's_own_atom_eV": {"r²SCAN": 0.62, "PBEsol": 0.72, "RPBE": 0.52}, "vacancy's_formation_energy_with_no_guest_eV": {"r²SCAN": 2.84, "PBEsol": 3.07, "RPBE": 2.36}, "in_r²SCAN": {"with_no_vacancy": {"distance_from_the_site_Å": 0.9, "neighbours": {"Al": {"count": 3, "shortest_Å": 2.94, "mean_Å": 3.29}, "N": {"count": 8, "shortest_Å": 2.26, "mean_Å": 2.59}, "Ti": {"count": 8, "shortest_Å": 2.74, "mean_Å": 3.21}}, "charge_e": 1.72, "volume_Å³": 17.0, "moment_μB": 0.1, "cell's_moment_μB": 1.0}, "at_the_start": {"neighbours": {"Al": {"count": 2, "shortest_Å": 3.26, "mean_Å": 3.47}, "N": {"count": 6, "shortest_Å": 2.33, "mean_Å": 2.54}, "Ti": {"count": 9, "shortest_Å": 3.09, "mean_Å": 3.44}}, "charge_e": 1.84, "volume_Å³": 19.5, "moment_μB": 0.0, "cell's_moment_μB": 0.4, "atoms_near": "N 1.74 0.92 1.24; N -1.30 1.88 0.58; N -1.86 -0.16 -1.62; N 1.00 1.55 -1.71; N -1.75 -1.57 1.31; N 2.53 -1.11 -0.68; Ti -2.58 -1.65 -0.41; Ti 2.70 1.28 -0.82; Ti 2.91 -0.62 1.13; Ti -2.87 1.31 -0.57; Al 0.80 1.21 2.92; Ti -1.06 -1.77 -2.60; Ti -0.60 -3.19 1.09; N -1.29 -3.05 -0.95; Ti -1.37 1.16 -3.08"}}}, {"hop": 4, "cell": 3, "between_sites_of": "Ti", "no_barrier": "From both sites the guest relaxed to within 1 Å of one place, so it makes no hop between them.", "substitution_energy_eV": {"r²SCAN": 1.8, "PBEsol": 1.6, "RPBE": 1.45}, "binding_to_the_vacancy_eV": {"r²SCAN": 1.96, "PBEsol": 1.93, "RPBE": 1.71}, "barrier_of_the_host's_own_atom_eV": {"r²SCAN": 0.59, "PBEsol": 0.45, "RPBE": 0.56}, "vacancy's_formation_energy_with_no_guest_eV": {"r²SCAN": 2.75, "PBEsol": 3.31, "RPBE": 2.3}, "in_r²SCAN": {"with_no_vacancy": {"distance_from_the_site_Å": 0.2, "neighbours": {"Al": {"count": 4, "shortest_Å": 2.95, "mean_Å": 3.06}, "N": {"count": 7, "shortest_Å": 2.28, "mean_Å": 2.53}, "Ti": {"count": 8, "shortest_Å": 2.94, "mean_Å": 3.56}}, "charge_e": 1.8, "volume_Å³": 17.1, "moment_μB": 0.0, "cell's_moment_μB": 0.1}, "at_the_start": {"neighbours": {"Al": {"count": 4, "shortest_Å": 3.11, "mean_Å": 3.18}, "N": {"count": 7, "shortest_Å": 2.35, "mean_Å": 2.65}, "Ti": {"count": 8, "shortest_Å": 3.27, "mean_Å": 3.6}}, "charge_e": 1.92, "volume_Å³": 18.7, "moment_μB": 0.0, "cell's_moment_μB": 0.0, "atoms_near": "N -0.25 2.10 -1.02; N -0.99 -1.87 -1.10; N 1.08 0.16 2.14; N 2.23 1.02 -0.23; N -2.88 0.13 -0.04; N -1.31 1.88 1.79; Al 2.13 1.60 1.59; N 1.66 -1.72 -2.06; Al -0.45 -0.52 3.09; Al -2.60 -1.11 -1.49; N 0.51 -3.17 0.45; Al -1.38 2.94 0.20; N -1.94 -1.46 2.19; Ti -1.39 -2.87 0.76; Ti 1.69 2.72 -0.91; Ti 0.07 -1.05 -3.22; Ti 0.44 -3.05 -1.52"}}}], "run_times": ["r²SCAN relaxations and elastic bands in our DFT code, for a hop into a vacancy, 4 runs (119 atoms): 36 to 44 s each on one H200.", "searches for lower electronic states, and single points in r²SCAN, PBEsol and RPBE, in our DFT code, 6 runs (119 to 120 atoms): 34 to 154 s each on one H200.", "a search for paths on the learned potential PET-MAD-S 1.6, 4 runs (119 atoms): 55 to 1,050 s each on 4 vCPUs (AMD EPYC).", "r²SCAN relaxations and elastic bands in our DFT code, for a hop into a vacancy, 4 runs (119 atoms): 16 to 46 s each on one H100.", "searches for lower electronic states, and single points in r²SCAN, PBEsol and RPBE, in our DFT code, 9 runs (119 to 120 atoms): 38 to 118 s each on one H100.", "r²SCAN relaxations in our DFT code, of a guest on the host's site, 4 runs (120 atoms): 129 to 434 s each on 8 vCPUs (Intel Xeon).", "r²SCAN relaxation of an element's crystal in our DFT code, 2 runs (2 to 4 atoms): 12 to 338 s each on 8 vCPUs (AMD EPYC).", "PBEsol relaxation of an element's crystal in our DFT code, 2 runs (2 to 4 atoms): 8 to 19 s each on 8 vCPUs (AMD EPYC).", "RPBE relaxation of an element's crystal in our DFT code, 2 runs (2 to 4 atoms): 8 to 20 s each on 8 vCPUs (AMD EPYC)."]}